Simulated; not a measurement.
{"material": "P6₄22 TaSi₂(0001) on Fd-3m ZrMo₂(111)", "family": "joints between two conductors", "design": {"substrate": "ZrMo2", "film": "TaSi2", "fit": 1}, "method": "One abrupt interface between two stoichiometric slabs in vacuum, at 0 K, with the film strained to the substrate. Indices are on the axes of each space group's standard setting. Each crystal was relaxed beforehand in r²SCAN+rVV10 in VASP. The learned potential PET-MAD ranked its faces and endings, and with D3 chose the arrangement, and but for magnetic metals and some other magnets set the film's thinning and inner displacements and each slab's far face, which DFT holds as they are. r²SCAN+rVV10 in our DFT code (PAW, 480 eV, dipole correction) relaxed up to 6 Å on each side of the interface, and the same atoms of each slab alone, for up to three pairs of endings. The values are those of the pair with the highest work of separation less the cost of its two cuts, which is the potential's less what the bare slabs gain in DFT.", "check_against_measurements": {"summary": "The works were compared with published values for 30 pairs. The 6 pairs of solid elements, whose values rest on estimated surface energies, were 0.27 J/m² off (root mean square), but the 24 of a metal on a carbide, nitride or boride, mostly measured as liquid drops and then raised by 28% (the median by which the solid metals' calculated surface energies exceed their liquids' measured surface tensions), were 1.3 J/m² too high on average, and their differences hardly beat predicting none (1.15 against 1.26 J/m²). The work functions of 41 faces, nearly all of elements, were 0.31 eV off, and 0.11 eV too low on average. Works between other compounds, and the distance, are unchecked. About a fifth of the library was added after this comparison: most of its magnets, ordered alloys and semimetals, every crystal of over 24 atoms, and those with Pr, Nd or a noble gas.", "properties": {"work of separation": {"bar": "missed, with an error in a change of 1.18 J/m², against a bar of 0.45 and 1.44 for predicting no change", "least_change_taken_as_resolved": "1.45 J/m²"}, "contact potential": {"bar": "missed, with an error in a change of 0.41 eV, against a bar of 0.30 and 0.82 for predicting no change", "least_change_taken_as_resolved": "0.45 eV"}}}, "warnings": ["Nothing tests how far the two crystals would react in time, or whether this interface could be grown. Other faces, endings or oxygen contents can give very different values."], "substrate": {"formula": "ZrMo2", "space_group": "Fd-3m", "lattice_lengths_A": [7.587, 7.587, 7.587], "face": "(111)", "cells_in_the_ending": 1, "outer_planes_before_relaxing": "Mo₃, Zr at 1.6 Å, Mo at 2.2 Å, Zr at 2.7 Å", "on_the_relaxed_bare_face": "each element's outermost atom lies at a depth of 0.0 Å for Mo and 1.5 Å for Zr", "bare_work_function_eV": 4.69}, "film": {"formula": "TaSi2", "space_group": "P6_422", "lattice_lengths_A": [4.767, 4.767, 6.553], "face": "(0001)", "cells_in_the_ending": 1, "outer_planes_before_relaxing": "TaSi₂, TaSi₂ at 2.2 Å", "on_the_relaxed_bare_face": "each element's outermost atom lies at a depth of 0.0 Å for Si and 0.2 Å for Ta", "note": "The lattice lengths are the unstrained crystal's, and the bare levels the strained film's.", "bare_work_function_eV": 4.12}, "fit": "4 cells of TaSi₂(0001) on 3 of ZrMo₂(111), with [2-1-10] along [1-21], in 74.8 Å² and 126 atoms; the film is strained by −2.5% and −2.5% in the plane and +1.1% along its normal", "values": {"work_of_separation_J_per_m2": 5.1, "shortest_distance_across_A": 2.54, "contact_potential_eV": -0.57}, "standard_errors": {}, "definitions": {"work_of_separation_J_per_m2": "The energy to part the interface into two relaxed slabs, with the film still strained.", "shortest_distance_across_A": "The shortest distance between an atom of the substrate and one of the film.", "contact_potential_eV": "The film's work function less the substrate's, on the bare faces that join."}, "search": ["the learned potential PET-MAD, with D3's dispersion, relaxed 30 placings of 3 pairs of endings, and has a work of separation of 5.23 J/m² for this one", "ZrMo₂ ends, before relaxing and in one cell of its face, in Mo₃, Zr at 1.6 Å, Mo at 2.2 Å, Zr at 2.7 Å", "TaSi₂ ends, before relaxing and in one cell of its face, in TaSi₂, TaSi₂ at 2.2 Å", "TaSi₂ is chiral, and the search may have laid it in either hand"], "other_endings": ["in the same DFT with ZrMo₂ ending in Zr, Mo at 0.5 Å, Zr at 1.1 Å, Mo₃ at 2.7 Å, which ranks 0.57 J/m² behind: contact potential +0.65 eV and work of separation 4.59 J/m², with a bare work function of 3.47 eV for ZrMo₂ and Si–Zr nearest across (its joined cell's furthest atom, of Si, moved 0.51 Å)"], "bonding": "shortest distance across 2.54 Å (Si–Mo, the film's atom first); contacts within 1.17 times their covalent radii and 0.7 Å of both atoms' shortest: Si–Mo 24.1 per nm² at 2.54–2.68 Å, Ta–Mo 12.0 per nm² at 2.76–2.82 Å", "structure": {"cell_A": [[0.0, 9.292, 0.0], [-8.047, -4.646, 0.0], [0.0, 0.0, 38.4]], "symbols": "Zr Mo Zr Mo Mo Mo Zr Mo Zr Mo Mo Mo Zr Mo Zr Mo Mo Mo Zr Mo Zr Mo Mo Mo Zr Mo Zr Mo Mo Mo Zr Mo Zr Mo Mo Mo Zr Mo Zr Mo Mo Mo Zr Mo Zr Mo Mo Mo Zr Mo Zr Mo Mo Mo Ta Si Si Ta Si Si Ta Si Si Ta Si Si Ta Si Si Ta Si Si Ta Si Si Ta Si Si Ta Si Si Ta Si Si Ta Si Si Ta Si Si Ta Si Si Ta Si Si Ta Si Si Ta Si Si Ta Si Si Ta Si Si Ta Si Si Ta Si Si Ta Si Si Ta Si Si Ta Si Si Ta Si Si", "substrate_atoms": 54, "positions_from_the_learned_potential_A": [[-2.68, 1.56, 7.0], [-5.36, -0.0, 7.48], [-5.36, 3.1, 7.94], [-1.34, 0.78, 9.55], [-4.02, 0.78, 9.54], [-2.68, 3.09, 9.54], [-5.36, 3.1, 11.18], [-2.68, 1.55, 11.7], [-5.36, 0.0, 12.26], [-4.03, 2.33, 13.89], [-6.71, 2.32, 13.89], [-2.68, 0.0, 13.9], [-5.36, 0.0, 15.47], [-5.37, 3.11, 16.07], [-2.76, 1.59, 16.63], [-6.73, 3.89, 18.24], [-4.15, 4.13, 18.25], [-5.65, 1.54, 18.19], [-5.36, -3.09, 7.0], [-8.04, 4.65, 7.48], [-8.04, -1.55, 7.94], [-4.02, 5.42, 9.55], [-6.7, 5.42, 9.54], [-5.36, -1.55, 9.54], [-8.05, -1.55, 11.18], [-5.36, 6.19, 11.7], [-8.05, 4.65, 12.26], [-6.7, -2.33, 13.9], [-1.35, 2.32, 13.89], [-5.37, 4.65, 13.9], [-8.04, -4.64, 15.5], [-8.04, -1.56, 16.06], [-5.29, -3.05, 16.64], [-1.5, 3.63, 18.19], [-6.55, -1.01, 18.25], [-0.0, 1.52, 18.23], [-8.04, 1.56, 7.0], [-2.68, 4.65, 7.48], [-2.67, 7.74, 7.94], [-6.7, 0.78, 9.55], [-1.33, 5.42, 9.54], [-8.04, 3.09, 9.54], [-2.68, -1.55, 11.18], [-8.05, 1.55, 11.7], [-2.68, 4.65, 12.26], [-1.33, 6.96, 13.89], [-4.01, 6.98, 13.89], [-8.05, -0.02, 13.89], [-2.68, 4.65, 15.47], [-2.68, -1.55, 16.07], [-0.0, 6.1, 16.63], [-3.89, -0.52, 18.25], [-1.31, -0.75, 18.2], [-2.4, 6.19, 18.25], [-6.09, 3.46, 31.29], [-7.47, -3.52, 31.4], [-4.72, 1.14, 31.39], [-6.09, 1.13, 29.16], [-4.72, 3.51, 29.16], [-7.46, 3.4, 29.16], [-4.08, 2.29, 26.97], [-5.37, 4.61, 26.98], [-6.82, 2.3, 26.97], [-6.09, 3.45, 24.77], [-7.46, -3.47, 24.79], [-4.73, 1.08, 24.78], [-6.09, 1.12, 22.59], [-4.71, 3.49, 22.55], [-7.46, 3.37, 22.64], [-4.02, 2.27, 20.29], [-5.45, 4.6, 20.4], [-6.82, 2.32, 20.38], [-6.09, -1.19, 31.29], [-7.47, 1.13, 31.4], [-4.72, 5.79, 31.39], [-6.09, -3.51, 29.16], [-4.72, -1.14, 29.16], [-7.46, -1.24, 29.16], [-4.08, -2.35, 26.97], [-5.37, -0.04, 26.98], [-6.82, -2.35, 26.97], [-6.1, -1.19, 24.76], [-7.47, 1.18, 24.78], [-4.72, 5.73, 24.78], [-6.1, -3.51, 22.59], [-4.72, -1.15, 22.56], [-7.47, -1.21, 22.53], [-4.11, -2.37, 20.31], [-5.41, -0.02, 20.36], [-6.78, -2.36, 20.39], [-2.07, 5.78, 31.29], [-3.45, -1.19, 31.4], [-0.69, 3.47, 31.39], [-2.07, 3.45, 29.16], [-0.7, 5.83, 29.16], [-3.44, 5.73, 29.16], [-0.06, 4.62, 26.97], [-1.35, 6.93, 26.98], [-2.8, 4.62, 26.97], [-2.08, 5.78, 24.77], [-3.46, -1.14, 24.78], [-0.7, 3.41, 24.78], [-2.08, 3.47, 22.59], [-0.7, 5.81, 22.58], [-3.44, 5.74, 22.55], [-0.05, 4.68, 20.29], [-1.31, 6.99, 20.38], [-2.72, 4.63, 20.36], [-2.07, 1.13, 31.29], [-3.45, 3.45, 31.4], [-0.69, 8.11, 31.39], [-2.07, -1.19, 29.16], [-0.7, 1.18, 29.16], [-3.44, 1.08, 29.16], [-0.06, -0.03, 26.97], [-1.35, 2.29, 26.98], [-2.8, -0.02, 26.97], [-2.08, 1.13, 24.79], [-3.44, 3.51, 24.77], [-0.7, 8.06, 24.79], [-2.08, -1.2, 22.62], [-0.72, 1.22, 22.64], [-3.45, 1.09, 22.58], [-0.05, -0.02, 20.56], [-1.41, 2.23, 20.38], [-2.65, 0.02, 20.39]], "relaxed_positions_A": [[-2.68, 1.56, 7.0], [-5.36, -0.0, 7.48], [-5.36, 3.1, 7.94], [-1.34, 0.78, 9.55], [-4.02, 0.78, 9.54], [-2.68, 3.09, 9.54], [-5.36, 3.1, 11.18], [-2.68, 1.55, 11.7], [-5.36, 0.0, 12.26], [-4.04, 2.33, 13.9], [-6.71, 2.32, 13.9], [-2.69, 0.02, 13.9], [-5.36, 0.0, 15.53], [-5.37, 3.13, 16.08], [-2.74, 1.59, 16.67], [-6.74, 3.9, 18.23], [-4.12, 4.09, 18.29], [-5.61, 1.55, 18.24], [-5.36, -3.09, 7.0], [-8.04, 4.65, 7.48], [-8.04, -1.55, 7.94], [-4.02, 5.42, 9.55], [-6.7, 5.42, 9.54], [-5.36, -1.55, 9.54], [-8.05, -1.55, 11.18], [-5.36, 6.19, 11.7], [-8.05, 4.65, 12.26], [-6.69, -2.32, 13.9], [-1.35, 2.33, 13.9], [-5.36, 4.66, 13.91], [-8.04, -4.64, 15.51], [-8.04, -1.56, 16.06], [-5.31, -3.06, 16.69], [-1.47, 3.65, 18.24], [-6.58, -0.96, 18.27], [-0.0, 1.52, 18.22], [-8.04, 1.56, 7.0], [-2.68, 4.65, 7.48], [-2.67, 7.74, 7.94], [-6.7, 0.78, 9.55], [-1.33, 5.42, 9.54], [-8.04, 3.09, 9.54], [-2.68, -1.55, 11.18], [-8.05, 1.55, 11.7], [-2.68, 4.65, 12.26], [-1.32, 6.96, 13.9], [-4.01, 6.98, 13.9], [-8.05, -0.01, 13.9], [-2.68, 4.65, 15.52], [-2.66, -1.53, 16.06], [0.0, 6.13, 16.68], [-3.91, -0.54, 18.29], [-1.32, -0.75, 18.19], [-2.45, 6.19, 18.27], [-6.09, 3.45, 31.37], [-7.47, -3.52, 31.48], [-4.71, 1.14, 31.47], [-6.09, 1.12, 29.24], [-4.72, 3.5, 29.24], [-7.46, 3.4, 29.24], [-4.08, 2.28, 27.05], [-5.37, 4.6, 27.06], [-6.82, 2.29, 27.05], [-6.08, 3.45, 24.84], [-7.45, -3.48, 24.85], [-4.73, 1.08, 24.84], [-6.09, 1.1, 22.62], [-4.72, 3.47, 22.59], [-7.47, 3.37, 22.68], [-3.98, 2.25, 20.37], [-5.43, 4.6, 20.4], [-6.8, 2.32, 20.38], [-6.09, -1.2, 31.37], [-7.47, 1.12, 31.48], [-4.71, 5.78, 31.47], [-6.09, -3.52, 29.24], [-4.72, -1.15, 29.24], [-7.46, -1.25, 29.24], [-4.08, -2.36, 27.05], [-5.37, -0.04, 27.06], [-6.82, -2.36, 27.05], [-6.1, -1.2, 24.83], [-7.46, 1.16, 24.84], [-4.72, 5.72, 24.83], [-6.1, -3.53, 22.62], [-4.72, -1.17, 22.61], [-7.47, -1.24, 22.58], [-4.1, -2.38, 20.36], [-5.41, -0.02, 20.38], [-6.75, -2.36, 20.39], [-2.07, 5.77, 31.37], [-3.45, -1.2, 31.48], [-0.69, 3.46, 31.47], [-2.07, 3.45, 29.24], [-0.7, 5.82, 29.24], [-3.44, 5.72, 29.24], [-0.06, 4.61, 27.05], [-1.35, 6.93, 27.06], [-2.8, 4.61, 27.05], [-2.07, 5.77, 24.84], [-3.44, -1.15, 24.85], [-0.7, 3.4, 24.83], [-2.08, 3.45, 22.62], [-0.71, 5.81, 22.63], [-3.44, 5.73, 22.6], [-0.03, 4.7, 20.36], [-1.31, 7.0, 20.39], [-2.7, 4.63, 20.38], [-2.07, 1.13, 31.37], [-3.45, 3.44, 31.48], [-0.69, 8.11, 31.47], [-2.07, -1.2, 29.24], [-0.7, 1.18, 29.24], [-3.44, 1.07, 29.24], [-0.06, -0.04, 27.05], [-1.35, 2.28, 27.06], [-2.8, -0.03, 27.05], [-2.07, 1.12, 24.86], [-3.44, 3.49, 24.83], [-0.71, 8.04, 24.85], [-2.08, -1.22, 22.65], [-0.7, 1.19, 22.69], [-3.45, 1.06, 22.64], [-0.01, -0.01, 20.58], [-1.39, 2.23, 20.38], [-2.62, 0.01, 20.4]], "largest_force_eV_per_A": 0.068}, "run_times": ["structure search with the learned potential PET-MAD and D3 (126 atoms): 230 s on 16 vCPUs (AMD EPYC).", "r²SCAN+rVV10 relaxation of a slab in our DFT code, 5 runs (54 to 126 atoms): 79 to 367 s each on 16 vCPUs (Intel Xeon).", "r²SCAN+rVV10 single point of a slab in our DFT code, 5 runs (54 to 126 atoms): 77 to 335 s each on 16 vCPUs (Intel Xeon)."]}